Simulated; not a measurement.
{"formula": "C3H8Cl5N2NaO2Os", "space_group": "P-1", "property": "effective masses", "method": {"name": "r²SCAN+rVV10 without spin–orbit coupling or phonons, as the bare bands' conductivity masses, averaged over each edge's carriers at 300 K", "program": "The DFT code and BoltzTraP2 26.3.1", "known_error": "We have no test on magnets or on bands as narrow as its electrons' and holes', whose masses depend strongly on the functional, and whose real carriers often hop as small polarons."}, "notes": ["A carrier's mass is the harmonic mean over directions.", "The distance to the next band is the least at one k-point, among the states within 0.1 eV of the edge.", "Spin–orbit coupling on its heavy atoms can change the masses markedly.", "The moments are held in their order, which a real crystal may have lost at 300 K. Another order, even of nearly the same energy, can halve or double a heavy mass.", "Values are capped at 50 mₑ. A heavier mass is only rough, and the interpolation's noise can make it far too light.", "The remaining notes are on the crystal's structure and ground state.", "Without a U, the gap in r²SCAN+rVV10 of a compound with moments on an open d shell can be several times too narrow.", "The magnetic orders were compared without spin–orbit coupling, which is strong on Os, and can change which is lowest.", "r²SCAN+rVV10 can choose the wrong magnetic order, or give one to a crystal that really has none."], "caution": "Some of these results are doubtful; see the notes after them.", "values": {"electron_mass_mₑ": "over 50", "electron_masses_by_direction_mₑ": {"at 10° from [1−1−1]": 23, "at 9° from [1−11]": "over 50", "at 6° from [110]": "over 50"}, "electron_density_of_states_mass_mₑ": 11, "effective_density_of_conduction_states_at_300_K_per_cm3": 9.4e+20, "distance_to_the_next_conduction_band_of_its_spin_eV": 0.05, "hole_mass_mₑ": 49, "hole_masses_by_direction_mₑ": {"at 2° from [1−1−1]": 19, "at 26° from the normal to the bc plane": "over 50", "at 22° from b": "over 50"}, "hole_density_of_states_mass_mₑ": 14, "effective_density_of_valence_states_at_300_K_per_cm3": 1.3e+21, "distance_to_the_next_valence_band_of_its_spin_eV": 0.0}, "structure": {"cell": {"a": 6.468, "b": 6.711, "c": 13.463, "alpha": 95.71, "beta": 91.5, "gamma": 95.03}, "sites": [["Na", "2i", 0.248, 0.4515, 0.0217], ["Os", "2i", 0.2586, 0.1953, 0.2649], ["C", "2i", 0.059, 0.2461, 0.5622], ["C", "2i", 0.1211, 0.7299, 0.4922], ["C", "2i", 0.2088, 0.2186, 0.4916], ["O", "2i", 0.0826, 0.7386, 0.9973], ["O", "2i", 0.4584, 0.3516, 0.8912], ["N", "2i", 0.0762, 0.7459, 0.5887], ["N", "2i", 0.1256, 0.2246, 0.3993], ["H", "2i", 0.0764, 0.248, 0.642], ["H", "2i", 0.0988, 0.8419, 0.0536], ["H", "2i", 0.1171, 0.8066, 0.9389], ["H", "2i", 0.1709, 0.7285, 0.6482], ["H", "2i", 0.274, 0.6998, 0.4682], ["H", "2i", 0.3697, 0.1928, 0.5009], ["H", "2i", 0.4489, 0.3974, 0.8252], ["H", "2i", 0.4768, 0.2095, 0.8786], ["Cl", "2i", 0.0272, 0.0225, 0.7985], ["Cl", "2i", 0.0863, 0.4639, 0.2167], ["Cl", "2i", 0.4195, 0.1438, 0.1088], ["Cl", "2i", 0.4344, 0.9375, 0.3171], ["Cl", "2i", 0.4677, 0.5673, 0.6751]], "relaxed_in": "r²SCAN+rVV10", "starting_structure": "a measured one from the Crystallography Open Database"}, "ground_state": {"method": "r²SCAN+rVV10", "program": "dft", "energy_above_hull_meV_per_atom": 174, "magnetic_order": "antiferromagnetic"}, "notes_on_the_results": {"notes": ["Electrons: 23.4 mₑ at 10° from [1−1−1], 130 at 9° from [1−11] and 430 at 6° from [110], with a harmonic mean of 57. Their density-of-states mass, with all bands and valleys, is 11.2 mₑ. At the edge's own wavevector, the next band of its spin lies 0.12 eV higher. Among the states within 0.1 eV of the edge, that vertical distance falls to about 0.05 eV.", "Holes: 18.9 mₑ at 2° from [1−1−1], 160 at 26° from the normal to the bc plane and 430 at 22° from b, with a harmonic mean of 48.9. Their density-of-states mass, with all bands and valleys, is 13.8 mₑ. At the edge's own wavevector, the next band of its spin lies 0.06 eV lower. Among the states within 0.1 eV of the edge, that vertical distance falls to zero.", "The gap of these bands, 0.63 eV, is well under HSE06's, 1.76, so their edges may be other states than the real ones, or have other shapes.", "The magnetic cell is twice as large as the crystal's primitive cell. That folds the bands, so the next band can be the same one, brought from another wavevector.", "A check of the slopes at some points suggests that the interpolation makes the holes about 12% too heavy."]}, "run_times": {"this_property": ["r²SCAN+rVV10 single point with band energies, 7 runs (88 atoms, 36 k-points, spin-polarised): from 80 s (bands at 1 k-point) to 5.8 min (bands at 160 k-points) on 16 vCPUs (AMD EPYC), summing to 26 min.", "BoltzTraP2, band interpolation and Boltzmann transport (88 atoms, 16 bands, 31 irreducible k-points): 3 s on 4 vCPUs (AMD EPYC).", "Together these used 6.9 vCPU-hours."]}}